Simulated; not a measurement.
{"formula": "NaZn3(H2AsO4)(AsO4)2", "space_group": "C2/c", "property": "orbital make-up of the electronic states", "method": {"name": "r²SCAN, with Löwdin's projections of the states", "program": "our DFT code", "known_error": "In our tests on 61 crystals, our DFT code and VASP agreed within 0.05 eV on a centre and 1 point on a share nine times in ten, but another choice of orbitals often changes a share by 10 to 60% of itself, and typically moves a centre by 0.1 eV, or by 0.3 for an early metal's d and 0.7 for a metal's p."}, "notes": ["Our DFT code projects the states on free atoms' orbitals, made orthogonal by Löwdin's method, and our own script averages over energy, so counts and shares are approximate.", "A shell's centre is the mean energy of the middle 80% of its filled states, over all its element's atoms, and its marks are the means around their 10% and 90% points. Its count includes its share of the bonds, so a formally empty shell has one too.", "What a shell has below the lowest energy that is counted, as in the 2s bands of N, O and F, is left out, so its count can be short.", "In our tests against measurement (in arXiv:1505.05245 and arXiv:2007.11150), r²SCAN put the d states of Zn and Cd 1.6 to 3.2 eV too high.", "Energies are from the valence-band top, and states are counted down to −12 eV, or −17 for Zn 3d and As 4s. A shell may have gaps between its marks, so its centre is a mean and needn't be a level. Weight in a distant band can pull a mark far out, and the centre too.", "The shares of the highest filled and the lowest empty state are means over any states that are degenerate with them. Those within 0.3 eV can differ, since a flatter band nearby can outweigh that state.", "The remaining notes are on the crystal's structure and ground state.", "The gap in r²SCAN is typically 20 to 30% too narrow, by our tests."], "caution": "Some of these results are doubtful; see the notes after them.", "structure": {"cell": {"a": 12.019, "b": 12.341, "c": 6.763, "beta": 112.65}, "sites": [["Na", "4e", 0, 0.0137, 0.25], ["Zn", "4e", 0, 0.2877, 0.25], ["Zn", "8f", 0.2028, 0.1589, 0.1159], ["H", "8f", 0.1101, 0.482, 0.7952], ["As", "4e", 0, 0.6896, 0.25], ["As", "8f", 0.2219, 0.1157, 0.6151], ["O", "8f", 0.0334, 0.2381, 0.9752], ["O", "8f", 0.1157, 0.3967, 0.7675], ["O", "8f", 0.1299, 0.4086, 0.3332], ["O", "8f", 0.1482, 0.0028, 0.0973], ["O", "8f", 0.1511, 0.1769, 0.374], ["O", "8f", 0.211, 0.1905, 0.8161]], "relaxed_in": "r²SCAN", "starting_structure": "a calculated one from the Materials Cloud three-dimensional crystals database, as copied in the data set Massive Atomic Diversity"}, "values": {"filled_shells": {"Zn 3d": {"electrons_per_atom": 9.9, "centre_eV": -3.88, "lower_mark_eV": -5.2, "upper_mark_eV": -1.8}, "H 1s": {"electrons_per_atom": 0.4, "centre_eV": -7.48, "lower_mark_eV": -9.9, "upper_mark_eV": -4.1}, "As 4s": {"electrons_per_atom": 0.5, "centre_eV": -8.96, "lower_mark_eV": -10.0, "upper_mark_eV": -6.1}, "As 4p": {"electrons_per_atom": 1.2, "centre_eV": -4.95, "lower_mark_eV": -7.0, "upper_mark_eV": -2.4}, "O 2p": {"electrons_per_atom": 5.1, "centre_eV": -2.81, "lower_mark_eV": -6.7, "upper_mark_eV": -0.6}}, "shares_within_0.3_eV_of_the_valence_band_top_percent": {"O 2p": 80, "Zn 3d": 18, "the rest": 2}, "shares_within_0.3_eV_of_the_conduction_band_bottom_percent": {"As 4s": 19, "O 2p": 13, "H 1s": 4, "the rest": 64}, "shares_of_the_highest_filled_state_percent": {"O 2p": 80, "Zn 3d": 18, "the rest": 1}, "shares_of_the_lowest_empty_state_percent": {"As 4s": 19, "O 2p": 9, "H 1s": 4, "the rest": 68}}, "ground_state": {"method": "r²SCAN", "program": "our DFT code", "energy_above_hull_meV_per_atom": 0, "magnetic_order": "none"}, "notes_on_the_results": {"notes": ["The rest of the states lies in shells that aren't named, such as most elements' outer s, or in no orbital, as between the atoms. At the conduction-band bottom it is so large that the named shells are a poor description. Most metals' empty p shells aren't projected on, so their neighbours' counts and shares take in part of that weight."]}, "run_times": {"this_property": ["Our DFT code, r²SCAN single point with density of states (42 atoms, 36 k-points, 441-point k-mesh for the density of states): 81 s on 16 vCPUs (AMD EPYC)."]}}